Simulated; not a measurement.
{"formula": "MgCO3", "space_group": "R-3c", "property": "point defect", "of": {"defect": "Zn on Mg's site"}, "method": {"name": "HSE06 supercell at one k-point, with the atoms held where r²SCAN left them after a search in PBEsol, and corrected for its size", "program": "VASP 6.6.1, with our DFT code for the band gap and the permittivities, and pydefect 0.10.1 for the correction", "known_error": "This sort of defect wasn't checked systematically, but donors' levels deeper than 0.1 eV were 0.3 eV from measured ones on average, and anion vacancies' 0.5 eV."}, "notes": ["Charges from +2 to −2 were calculated, in a supercell of 110 atoms whose images lie 10.3 Å apart. There, at one mean-value k-point, away from Γ, VASP relaxed 14 defect structures with PBEsol, and then, with r²SCAN, the best at each charge that the defect held. A relaxation stops, often at its first step in the second functional, once it is predicted to gain under 4 meV more in the first or 8 meV in the second, and that gain is counted. One that runs out of steps may have up to 50 meV left. The size correction (after Kumagai and Oba) uses a static permittivity of 5.5 to 7.1 by axis.", "An electron that might trap itself beside it wasn't sought.", "The remaining notes are on the crystal's structure and ground state.", "The gap in r²SCAN is typically 20 to 30% too narrow, by our tests."], "caution": "Some of these results are doubtful; see the notes after them.", "structure": {"cell": {"a": 4.636, "c": 14.949}, "sites": [["Mg", "6b", 0, 0, 0], ["C", "6a", 0, 0, 0.25], ["O", "18e", 0.277, 0, 0.25]], "relaxed_in": "r²SCAN", "starting_structure": "a measured one from the Crystallography Open Database"}, "values": {"stable_charges": null, "transition_levels": null}, "ground_state": {"method": "r²SCAN", "program": "our DFT code", "energy_above_hull_meV_per_atom": 0, "magnetic_order": "none"}, "notes_on_the_results": {"notes": ["VASP then ran HSE06 on four of the defect's structures and on the perfect cell, with the atoms held. Those are the states that were stable in r²SCAN or might become so, and the hybrid hasn't tested any other charge. The valence-band top is the perfect cell's highest level, moved by r²SCAN's step from its k-point to the true top, and the gap of 7.2 eV is HSE06's by our DFT code.", "Its levels in HSE06 aren't settled, since the study in r²SCAN, with self-interaction taken out, traps a hole on it, and the hybrid binds it less than that study does, and by under 0.6 eV if at all, on a structure from that study.", "Counting from the valence-band top, the study from r²SCAN's energies, in the same gap, has (+1/0) at 0.97 eV; (0/−2) at 7.14 eV. That study's energy at a charge of +1 isn't plain r²SCAN's, whose self-interaction tends to spread a carrier. The trapped hole's energy is taken from its orbital, as calculated in the same structure without that carrier. Not all of that study's levels are settled.", "These further numbers aren't settled. By HSE06's own states, at +1, 0, −1 and −2, (+1/0) lies 0.03 eV inside the valence band, and the charge is 0 throughout the gap.", "The remaining notes are on the crystal's structure and ground state.", "Learned potentials relaxed some other structures of this formula and put them higher, and DFT didn't calculate them, so one may still be lower."]}, "run_times": {"this_property": ["Our DFT code, r²SCAN single point (10 atoms, 100 k-points): 6 s on 4 vCPUs (AMD EPYC).", "Our DFT code, HSE06 single point with band energies (10 atoms, 4×4×4 k-mesh, bands at 4 k-points): 15 s on 16 vCPUs (AMD EPYC).", "Our DFT code, r²SCAN single point with band energies (10 atoms, 200 k-points, bands at 4 k-points): 4 s on 4 vCPUs (AMD EPYC).", "Our DFT code, r²SCAN DFPT Γ-point phonons, permittivity and Born charges with their ground state (10 atoms, 100 k-points, further k-points of its own for the field's response): 9 s on 16 vCPUs (AMD EPYC).", "pydefect, finite-size charge corrections, 21 runs: 2 to 6 s each on 4 vCPUs (AMD EPYC), summing to 67 s.", "Its runs, timed or not, include those on the perfect crystal, and the semilocal search for the defect's structures."]}}